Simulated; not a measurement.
{"formula": "Y6Au2Se3S", "space_group": "C2/m", "property": "relaxed structure and formation energy", "method": {"name": "r²SCAN", "program": "our DFT code", "known_error": "On compounds other than oxides and halides in our tests, it missed measured formation enthalpies by 0.06 eV per atom and volumes by 1.6% on average. Its competing phases and elements may have used any of our builds. Put on one zero, their energies agreed within 0.13 meV per atom in nine of ten, but about one magnetic run in fifty ended in another state."}, "notes": ["A learned potential took the relaxation's first steps, and DFT finished it. No distortion of lower symmetry was looked for, except any that an order of spins or orbitals brings, so the crystal may be unstable against one.", "The values with spin–orbit coupling rest on a further run, with no atom moved. All the others leave it out. In our tests on six compounds, our DFT code and VASP differed by 0.01 eV per atom on average in the coupling's effect on the formation energy.", "The hull is built from a list of measured and predicted phases of these elements, in the same method. Most of those were relaxed by a learned potential and then loosely by DFT, which in a few left the potential's cell as it was.", "In our tests the cohesive energies of 22 transition metals missed by 0.4 eV per atom on average, and a compound carries its elements' errors in proportion.", "The states at the Fermi level are averaged over about 0.1 eV.", "A label such as Y1 counts that element's sites, in the structure's order.", "The formation energy is relative to hcp Y (ferromagnetic in r²SCAN, unlike the real metal; the moments lower that metal by about 40 meV per Y atom), fcc Au, trigonal Se and orthorhombic S₈.", "Our list of phases has no other structure of this formula, so none was compared."], "structure": {"cell": {"a": 18.295, "b": 3.986, "c": 8.389, "beta": 107.81}, "sites": [["Y", "4i", 0.1606, 0, 0.1014], ["Y", "4i", 0.1671, 0, 0.6079], ["Y", "4i", 0.4921, 0, 0.2556], ["Au", "4i", 0.3229, 0, 0.1365], ["Se", "2a", 0, 0, 0], ["Se", "4i", 0.3402, 0, 0.6472], ["S", "2c", 0, 0, 0.5]], "relaxed_in": "r²SCAN", "before_relaxation": {"source": "a calculated one from the Alexandria database", "space_group": "C2/m", "cell": {"a": 18.388, "b": 4.002, "c": 8.396, "beta": 108.2}, "sites": [["Y", "4i", 0.1591, 0, 0.1072], ["Y", "4i", 0.165, 0, 0.6084], ["Y", "4i", 0.4932, 0, 0.2581], ["Au", "4i", 0.3202, 0, 0.1282], ["Se", "2a", 0, 0, 0], ["Se", "4i", 0.3391, 0, 0.6433], ["S", "2c", 0, 0, 0.5]]}}, "values": {"formation_energy_eV_per_atom": -1.693, "energy_above_hull_meV_per_atom": 32, "cohesive_energy_eV_per_atom": 5.2, "band_gap_eV": 0.0, "states_at_fermi_level_per_eV_per_atom": 0.46, "unenhanced_sommerfeld_coefficient_mJ_per_K2_per_mol_of_atoms": 1.07, "density_g_per_cm3": 6.82, "volume_Å3_per_atom": 24.27, "magnetic_order": "none", "formation_energy_with_spin_orbit_eV_per_atom": -1.708, "band_gap_with_spin_orbit_eV": 0.0, "states_at_fermi_level_with_spin_orbit_per_eV_per_atom": 0.47, "dimensions_of_bonding": 3, "is_polar": false, "nearest_neighbours_Å": {"Y–Se": 2.8, "Y–S": 2.83, "Y–Au": 2.89}, "neighbours": {"Y1": "3 Se (1 at 2.80 and 2 at 2.91 Å) and 3 Au (1 at 2.89 and 2 at 2.90 Å)", "Y2": "2 Au at 2.89 Å, 3 Se (2 at 2.90 and 1 at 3.08 Å) and 1 S at 2.91 Å", "Y3": "2 S at 2.83 Å, 3 Se (1 at 2.92 and 2 at 2.96 Å) and 1 Au at 2.95 Å", "Au": "6 Y (3 at 2.89, 2 at 2.90 and 1 at 2.95 Å) and 2 Au at 3.55 Å", "Se1": "6 Y (2 at 2.80 and 4 at 2.96 Å) [SeY₆ octahedron, angles 85 to 95°]", "Se2": "6 Y at 2.90 to 3.08 Å [SeY₆ octahedron, angles 81 to 96°]", "S": "6 Y (4 at 2.83 and 2 at 2.91 Å) [SY₆ octahedron]"}, "shortest_distances_of_other_pairs_Å": {"Y–Y": 3.89}, "lowest_mixture_of_other_formulas": [{"formula": "Y6AuSe5", "space_group": "C2/m", "share_of_atoms": 0.6, "formation_energy_eV_per_atom": -1.874, "structure_is_from": "Alexandria"}, {"formula": "YAu", "space_group": "Cmcm", "share_of_atoms": 0.233, "formation_energy_eV_per_atom": -0.957, "structure_is_from": "the Materials Project"}, {"formula": "YS", "space_group": "Fm-3m", "share_of_atoms": 0.167, "formation_energy_eV_per_atom": -2.264, "structure_is_from": "the Materials Project"}], "energy_above_that_mixture_meV_per_atom": 32}, "notes_on_the_results": {"notes": ["Through its 3 Se, Y1 shares edges with 3 Y, and corners with 9 Y (Y–Se–Y 81 to 180°). Through its 3 Se and 1 S, Y2 shares edges with 5 Y, and corners with 10 Y (Y–Se/S–Y 81 to 180°). Through its 3 Se and 2 S, Y3 shares edges with 8 Y, and corners with 9 Y (Y–Se/S–Y 87 to 180°). That count leaves out Au.", "No lower state came from starting with parallel spins."]}, "run_times": {"relaxation_and_ground_state": ["The learned potential PET-MAD, first guess at the structure, which DFT may not use (12 atoms): 21 s on 4 vCPUs (AMD EPYC).", "Our DFT code, r²SCAN single point, 2 runs (12 atoms): 17 s (135 k-points, light settings) and 26 s (36 k-points, spin-polarised) on 4 vCPUs (AMD EPYC).", "Our DFT code, r²SCAN single point, 3 runs (12 atoms): from 12 s (135 k-points, spin-polarised, light settings) to 15 s (405 k-points) on 16 vCPUs (AMD EPYC), summing to 40 s.", "Our DFT code, r²SCAN relaxation (12 atoms, 135 k-points, 6 steps): 17 s on 16 vCPUs (AMD EPYC).", "Our DFT code, r²SCAN single point with band energies (12 atoms, 160 k-points, bands at 225 k-points): 24 s on 16 vCPUs (AMD EPYC).", "Our DFT code, r²SCAN single point with density of states (12 atoms, 80 k-points, 640-point k-mesh for the density of states): 16 s on 16 vCPUs (AMD EPYC).", "Our DFT code, r²SCAN+SOC single point with density of states (12 atoms, 80 k-points, 640-point k-mesh for the density of states): 54 s on 16 vCPUs (AMD EPYC).", "Together these used 45 vCPU-minutes."]}}